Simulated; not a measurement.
{"formula": "Cr5Si3", "space_group": "I4/mcm", "property": "dilute substitutional solute", "of": {"solute": "As"}, "method": {"name": "r²SCAN supercell, relaxed in a fixed cell and corrected for its strain", "program": "dft", "known_error": "In pure non-magnetic metals, plain r²SCAN missed 22 measured heats of solution by 0.13 eV on average and up to 0.5, 32 changes of volume by 0.6 Å³ and up to 3.8, with transition metals' the worst, and 18 bindings with a vacancy by 0.07 eV and up to 0.2, and all three heats at saturation were 0.3 to 0.7 eV too high; no compound was checked; no magnet was checked in this functional."}, "notes": ["One atom of As took the place of one of Si or Cr in an antiferromagnetic supercell of 64 atoms that repeats every 9.3 Å, and the atoms were relaxed in the fixed cell. Each of five unlike sites was calculated.", "An element's sites are numbered in the order in which the structure lists them.", "The remaining notes are on the crystal's structure and ground state.", "A real form can lie above another if it is made at high pressure or temperature. DFT can also misrank two forms, as r²SCAN puts rutile above anatase, and hcp Co above bcc.", "r²SCAN puts the magnetic metals Cr, Fe and Co too low in energy beside many of their compounds, so one that has been made can seem unstable, most of all where that element is among its competing phases.", "r²SCAN can give a metal moments that are too large, or that the real one lacks, and can choose the wrong order."], "caution": "The crystal's structure or ground state is in some doubt; see the notes after the results.", "values": {"replaces": "Si", "site": ["Si", "8h", 0.1647, 0.6647, 0], "heat_of_solution_from_its_element_eV": 0.13, "chemical_potential_of_the_replaced_atom_for_that_heat_from_its_element_eV": -0.35, "heat_of_solution_at_saturation_eV": 0.84, "change_of_volume_Å3_per_solute_atom": 3.9}, "structure": {"cell": {"a": 9.172, "c": 4.637}, "sites": [["Cr", "4b", 0, 0.5, 0.25], ["Cr", "16k", 0.078, 0.2262, 0], ["Si", "4a", 0, 0, 0.25], ["Si", "8h", 0.1647, 0.6647, 0]], "relaxed_in": "r²SCAN", "starting_structure": "a measured one from the Crystallography Open Database"}, "ground_state": {"method": "r²SCAN", "program": "dft", "energy_above_hull_meV_per_atom": 26, "magnetic_order": "antiferromagnetic"}, "notes_on_the_results": {"notes": ["Its heat of solution on Si2 is 0.13 eV, counted from black As (space group Cmce, not its usual form). That is for the growth of the host that favours the solute most, with a chemical potential, counted from the element at 0 K, of −0.35 eV for Si, in equilibrium with solid Cr₃Si from the Materials Project and solid CrSi₂ from the Materials Project. The heat would be 0.75 eV on Si1, 1.67 eV on Cr1, 2.01 eV on Cr2 and 2.09 eV on Cr2, in the growth that favours each. At saturation the heat on Si2 is 0.84 eV, with chemical potentials, counted from the elements at 0 K, of −0.71 eV for As and −0.35 eV for Si, in equilibrium with solid Cr₃Si from the Materials Project, solid CrSi₂ from the Materials Project and solid CrAs from the Materials Project. The higher the heat at saturation, the less dissolves.", "With the As on Si2, relaxing moves the nearest atoms: 10 Cr by 0.03 Å outwards on average. The As ends 0.03 Å off the site, and as nearest neighbours has 10 Cr at 2.42 to 2.70 Å. By the cell's stress and the host's bulk modulus, each atom of As would swell the crystal by 3.9 Å³, or 32% of a mean atom's volume. The As itself has next to no moment. The cell has a net moment of 0.35 μB.", "On Si1 the As would change the volume by +3.8 Å³, and has 2 Si at 2.36 Å and 8 Cr at 2.49 to 2.53 Å. On Cr1 it would change the volume by +5.2 Å³, and has 2 Cr at 2.30 Å and 4 Si at 2.56 Å. On Cr2 it would change the volume by +8.0 Å³, and has 5 Cr at 2.41 to 2.61 Å and 6 Si at 2.41 to 2.83 Å.", "With the As on Cr2, a check fails. It changes the moments of atoms over 5.2 Å away by up to 2.3 μB, so the supercell has left the crystal's magnetic state. That bears only on a much dearer site's figure.", "No site between the atoms was calculated. Each cell was relaxed again after the As had been pushed 0.3 Å off its place, so that no symmetry could hold it. That gained no more than 0.02 eV. A lower form may still have been missed. Zero-point motion and the entropy of vibrations are left out.", "The remaining notes are on the crystal's structure and ground state.", "The crystal lies 26 meV per atom above another structure of this formula, one built by analogy with a form of Mn₅Si₃, in space group P6_3/mcm.", "In its magnetic order, a distortion strains the crystal by up to 0.6% and shifts atoms by up to 0.04 Å, which is averaged out in the structure that is given."]}, "run_times": {"this_property": ["Choice of a supercell: 3 s on 16 vCPUs (AMD EPYC).", "r²SCAN single point (16 atoms, 960 k-points, spin-polarised): 3.1 min on 16 vCPUs (AMD EPYC).", "r²SCAN single point, 7 runs (spin-polarised): from 99 s (16 atoms, 960 k-points) to 7.8 min (64 atoms, 240 k-points) on 16 vCPUs (AMD EPYC), summing to 40 min.", "r²SCAN relaxation in a fixed cell, 15 runs (64 atoms, 3×3×3 k-mesh, spin-polarised): from 1.9 min (5 steps) to 6.8 min (12 steps) on 16 vCPUs (AMD EPYC), summing to 57 min.", "Together these used 27 vCPU-hours.", "Its runs, timed or not, include those on the perfect crystal, but not any shared ones behind its elements' energies and its competing phases."]}}